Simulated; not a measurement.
{"subject": "diamond with Ge on 1.56% of the C sites (2.8×10²¹ cm⁻³)", "series": ["Dopants on 1.56% of the C sites of diamond (2.8×10²¹ cm⁻³)", "Ge in diamond"], "host": {"name": "diamond", "space_group": "Fd-3m", "conventional_vectors_ang": {"a": [3.56, 0.0, 0.0], "b": [0.0, 3.56, 0.0], "c": [0.0, 0.0, 3.56]}, "about": "Its lattice was relaxed beforehand in our DFT code, with r²SCAN.", "conduction_edge_at": "0.73 of the way from Γ to X", "valence_edge_at": "Γ"}, "cell": {"about": "One neutral dopant in a periodic cell with the undoped lattice, so the dopants form an ordered array, all of them substitutional, with no pairs, clusters or compensating defects. It doesn't show whether so much can be dissolved, or how much of it would be active in a real sample. In particular, one neutral dopant can't form a negative DX centre by taking another's electron.", "formula": "C63Ge", "nearest_dopants_apart_ang": 7.1, "vectors_ang": [[7.119, 0.0, 0.0], [0.0, 7.119, 0.0], [0.0, 0.0, 7.119]]}, "structure": {"method": "r²SCAN in VASP 6.6.1 (our patched build), on a k-mesh of 4×4×4, shifted off Γ, with our own optimiser. PBEsol first relaxed 6 starts with no symmetry in a cell of 64 atoms: the dopant on its site, with its neighbours moved out or in, with a bond broken in either of two ways, and shaken. r²SCAN then relaxed the lowest few there, each with the symmetry that it nearly had, and the best once more with no symmetry and a bond stretched. A form with less symmetry is taken only if it's lower by about 0.03 eV. In r²SCAN, a dopant whose valence differs from the replaced atom's began with a moment, and unless one is given lost it, or was lower without it. A hybrid's own relaxation, which wasn't run, might trap a carrier that this leaves free.", "site": "C site, beside 4 C", "point_group": "-43m", "keeps_the_site's_symmetry": true, "dopant's_move_ang": 0.0, "bonds_ang": ["C 1.763", "C 1.763", "C 1.763", "C 1.763"], "the_replaced_atom's_bonds_ang": ["C 1.541", "C 1.541", "C 1.541", "C 1.541"], "atoms_near_the_dopant_ang": ["Ge 0.000 0.000 0.000", "C -1.018 1.018 1.018", "C 1.018 -1.018 1.018", "C 1.018 1.018 -1.018", "C -1.018 -1.018 -1.018", "C -0.018 1.815 1.815", "C 0.018 1.815 -1.815", "C 0.018 -1.815 1.815", "C -0.018 -1.815 -1.815", "C 1.815 -0.018 1.815", "C 1.815 0.018 -1.815", "C 1.815 1.815 -0.018", "C 1.815 -1.815 0.018", "C -1.815 0.018 1.815", "C -1.815 -0.018 -1.815", "C -1.815 1.815 0.018", "C -1.815 -1.815 -0.018", "C 2.674 -0.889 -0.889", "C 2.674 0.889 0.889", "C -2.674 -0.889 0.889", "C -2.674 0.889 -0.889", "C -0.889 2.674 -0.889", "C -0.889 -2.674 0.889", "C -0.889 -0.889 2.674", "C -0.889 0.889 -2.674", "C 0.889 2.674 0.889", "C 0.889 -2.674 -0.889", "C 0.889 -0.889 -2.674", "C 0.889 0.889 2.674"]}, "lattice_strain": {"method": "r²SCAN in VASP 6.6.1 (our patched build): the doped cell's stress, less the undoped cell's and corrected for the plane waves' cutoff and the forces left on its atoms, over the host's stiffness. This is the strain that would free the cell, to first order, averaged over the dopant's orientations. It includes the free carriers' own effect. The bands below are at the undoped lattice, and the gap's further change is the undoped host's under this strain, in r²SCAN.", "known_error": "Against measured lattices, for 17 dopants in Si, Ge, diamond, GaAs, GaSb and two oxides, the median error in the strain over the dopants' density was 0.25 Å³, or 9%, with every sign right, which passed our check. In those oxides, Nb's in SrTiO₃ was 1% too large, and Sn's in In₂O₃ 37% too small. It has no layered host.", "mean_linear_strain_percent": 1.039, "linear_strain_over_the_dopants'_density_ang3": 3.75, "gap's_further_change_eV": -0.072}, "bands": {"method": "Each method is a self-consistent run in VASP 6.6.1 (our patched build) on the structure above, with a Gaussian smearing of 0.08 eV and no spin–orbit coupling. Our own script unfolds its orbitals by projecting them on the host's Bloch states. A doped cell's band edge is where most of the weight of the host's edge state has gone, so the dopant's own states may lie in the gap beyond it. Where the dopant splits degenerate states, an edge or valley is the mean of those that fold onto one k-point of the cell. Changes are from the same cell with no dopant, and an edge's own shift is against the mean potential at the cores of the host's atoms beyond the dopant's neighbours. A share on an atom is that of the weight within all the atoms' spheres. Carriers count as free where over half of their orbital (or 35%, if that gives a whole number of them) lies on the host's few states nearest the edge, or nearly all on its nearest dozen, and the edge itself holds some. Two filled orbitals that share one such state evenly count as one. The plane waves reach 430 eV, with the PAW files C_GW and Ge_d_GW. The array folds host states near the conduction edge onto each other, and the dopant's self-consistent potential mixes them. The scattering potential is the root-mean-square matrix element between those that first become nearly level, about 0.00 eV from the edge and 0.88 Å⁻¹ apart, times the cell's volume. Where a second band is nearly level at the same wavevector, the mean includes the element with it too, which may be zero by symmetry. In the Born approximation the rate of scattering between them goes as its square. It isn't a mobility, and says nothing of scattering between other states. It's left out where the dopant mixes them strongly with further levels.", "known_error": "For 11 isovalent dopants in tetrahedral hosts and In₂O₃, HSE06's change of gap, with the lattice free, always had the measured sign, and a median error of 0.02 eV, or 18% (15 to 34% in the meta-GGAs). It missed our check on the differences between one host's dopants. In our tests on F in ZnO and Al in Si, a cutoff of 620 eV with finer grids moved the meta-GGAs' change of gap, Fermi level and mass by at most 1%. For Al in 54 atoms of Si, a finer k-mesh moved HSE06's by 3%, 1% and under 1%. The array's shape matters. For 147 dopants in two shapes of cell, scaled to one concentration, r²SCAN's change of gap differed by a median of 0.012 eV (28% of it), and for one in ten by over 0.04 eV, or more than its own size.", "HSE06, a screened hybrid": {"k_mesh": "3×3×3, through Γ", "spin": "It was run without spin.", "outcome": "It gives no free carriers.", "undoped_gap_eV": 5.295, "gap_change_eV": -0.236, "conduction_edge": {"shift_eV": -0.028, "weight_kept_percent": 96, "on_the_dopant_percent": 3.8, "split_between": [{"shift_eV": -0.081, "weight_percent": 47}, {"shift_eV": 0.022, "weight_percent": 49}]}, "valence_edge": {"shift_eV": 0.208, "weight_kept_percent": 89, "on_the_dopant_percent": 5.9, "split_between": [{"shift_eV": -1.753, "weight_percent": 8}, {"shift_eV": 0.208, "weight_percent": 89}]}, "gap_between_the_cell's_filled_and_empty_bands_at_the_k_points_run_eV": 5.004, "conduction_band_at_the_level_that_one_electron_for_each_dopant_would_reach": {"slope_over_the_undoped_band's": 0.94, "at_each_pair_of_k_points": [0.9, 0.97], "with_only_the_seven_nearest_put_down_to_the_array": 0.94, "with_the_array's_own_slowing": 0.94, "weight_kept_percent": 91, "on_the_dopant_percent": 2.7, "mostly_in_its_shell": "d", "on_the_replaced_atom_when_undoped_percent": 1.6}, "scattering_potential_for_electrons_eV_ang3": 19.0, "notes": ["The cell's own gap is narrower than that between these edges, since other states lie between them."]}, "r²SCAN, a meta-GGA": {"k_mesh": "6×6×6, shifted off Γ", "spin": "It was run without spin.", "outcome": "It gives no free carriers.", "undoped_gap_eV": 4.331, "gap_change_eV": -0.227, "conduction_edge": {"shift_eV": -0.019, "weight_kept_percent": 96, "on_the_dopant_percent": 3.6, "split_between": [{"shift_eV": -0.062, "weight_percent": 51}, {"shift_eV": 0.03, "weight_percent": 45}]}, "valence_edge": {"shift_eV": 0.208, "weight_kept_percent": 89, "on_the_dopant_percent": 5.8, "split_between": [{"shift_eV": -1.711, "weight_percent": 8}, {"shift_eV": 0.208, "weight_percent": 89}]}, "gap_between_the_cell's_filled_and_empty_bands_at_the_k_points_run_eV": 4.058, "conduction_band_at_the_level_that_one_electron_for_each_dopant_would_reach": {"slope_over_the_undoped_band's": 0.98, "at_each_pair_of_k_points": [1.0, 0.97], "with_only_the_seven_nearest_put_down_to_the_array": 0.98, "with_the_array's_own_slowing": 0.95, "weight_kept_percent": 89, "on_the_dopant_percent": 2.4, "mostly_in_its_shell": "d", "on_the_replaced_atom_when_undoped_percent": 1.6}, "scattering_potential_for_electrons_eV_ang3": 17.0}, "TASK, a meta-GGA made for band gaps": {"k_mesh": "6×6×6, shifted off Γ", "spin": "It was run without spin.", "outcome": "It gives no free carriers.", "undoped_gap_eV": 4.302, "gap_change_eV": -0.219, "conduction_edge": {"shift_eV": -0.008, "weight_kept_percent": 95, "on_the_dopant_percent": 3.4, "split_between": [{"shift_eV": -0.049, "weight_percent": 53}, {"shift_eV": 0.044, "weight_percent": 42}]}, "valence_edge": {"shift_eV": 0.211, "weight_kept_percent": 91, "on_the_dopant_percent": 5.4}, "gap_between_the_cell's_filled_and_empty_bands_at_the_k_points_run_eV": 4.039, "scattering_potential_for_electrons_eV_ang3": 17.0}, "LAK, a meta-GGA made for gaps and bonding": {"k_mesh": "6×6×6, shifted off Γ", "spin": "It was run without spin.", "outcome": "It gives no free carriers.", "undoped_gap_eV": 4.748, "gap_change_eV": -0.25, "conduction_edge": {"shift_eV": -0.02, "weight_kept_percent": 95, "on_the_dopant_percent": 3.5, "split_between": [{"shift_eV": -0.062, "weight_percent": 54}, {"shift_eV": 0.036, "weight_percent": 41}]}, "valence_edge": {"shift_eV": 0.231, "weight_kept_percent": 89, "on_the_dopant_percent": 6.2, "split_between": [{"shift_eV": -1.703, "weight_percent": 8}, {"shift_eV": 0.231, "weight_percent": 89}]}, "gap_between_the_cell's_filled_and_empty_bands_at_the_k_points_run_eV": 4.454, "scattering_potential_for_electrons_eV_ang3": 17.0}, "agreement": "The methods agree on the number of free carriers. At the undoped lattice the gap narrows in HSE06, r²SCAN, TASK and LAK."}, "run_times": ["PBEsol relaxation of a doped cell in VASP, 6 runs (64 atoms): 73 to 223 s each on 8 vCPUs (AMD EPYC, Intel Xeon).", "r²SCAN relaxation of a doped cell in VASP (64 atoms): 256 s on 8 vCPUs (AMD EPYC).", "r²SCAN relaxation of a doped cell in VASP (64 atoms): 619 s on 32 vCPUs (AMD EPYC).", "r²SCAN stress of the doped cell in VASP (64 atoms): 328 s on 8 vCPUs (AMD EPYC).", "r²SCAN stress of the undoped cell in VASP (64 atoms): 388 s on 8 vCPUs (AMD EPYC).", "r²SCAN bands of the doped cell in VASP (64 atoms): 351 s on 8 vCPUs (Intel Xeon).", "r²SCAN bands of the undoped cell in VASP (64 atoms): 96 s on 32 vCPUs (AMD EPYC).", "TASK bands of the doped cell in VASP (64 atoms): 351 s on 8 vCPUs (AMD EPYC).", "TASK bands of the undoped cell in VASP (64 atoms): 151 s on 32 vCPUs (AMD EPYC).", "LAK bands of the doped cell in VASP (64 atoms): 291 s on 8 vCPUs (Intel Xeon).", "LAK bands of the undoped cell in VASP (64 atoms): 108 s on 32 vCPUs (AMD EPYC).", "HSE06 bands of the doped cell in VASP (64 atoms): 2,287 s on 32 vCPUs (AMD EPYC).", "HSE06 bands of the undoped cell in VASP (64 atoms): 1,536 s on 32 vCPUs (AMD EPYC)."]}